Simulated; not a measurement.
{"formula": "HgZnTe2", "space_group": "P-4m2", "property": "point defect", "of": {"defect": "La on Hg's site"}, "method": {"name": "HSE06 supercell at one k-point, with the atoms held where r²SCAN+rVV10 left them after a search in PBEsol, and corrected for its size", "program": "VASP 6.6.1, with our DFT code for the band gap and the permittivities, and pydefect 0.10.1 for the correction"}, "notes": ["Charges from +1 to −1 were calculated, in a supercell of 48 atoms whose images lie 11.8 Å apart. There, at one mean-value k-point, away from Γ, VASP relaxed twelve defect structures with PBEsol, and then, with r²SCAN+rVV10, the best at each charge that the defect held. A relaxation stops, often at its first step in the second functional, once it is predicted to gain under 4 meV more in the first or 8 meV in the second, and that gain is counted. One that runs out of steps may have up to 50 meV left. The size correction (after Kumagai and Oba) uses a static permittivity of 14.2 to 17.1 by axis. Across a direct gap of only 0.54 eV that permittivity may be too large, and so the correction too small.", "Where La has a partly filled d or f shell, its levels are less sure, since its structures and spins come from semilocal functionals, and a hybrid too can misplace such a shell.", "A shallow level's depth isn't the hybrid's own, since the model takes its mass and permittivity from the study in r²SCAN.", "The remaining notes are on the crystal's structure and ground state.", "The ground state's two gaps alone don't show whether spin–orbit coupling has inverted the bands.", "Without spin–orbit coupling, a narrow gap in r²SCAN+rVV10 of a compound of Sb, Te, Hg or Tl can be too wide as well as too narrow.", "With spin–orbit coupling a gap in r²SCAN+rVV10 is usually too narrow, unless the bands are inverted, so it needn't be nearer the real one than the gap without."], "caution": "Some of these results are doubtful; see the notes after them.", "values": {"host_band_gap_eV": 0.97, "stable_charges": [1, 0], "transition_levels": [{"charges": "+1/0", "above_valence_band_eV": 0.97, "below_conduction_band_eV": 0.0, "kind": "shallow donor"}]}, "structure": {"cell": {"a": 4.439, "c": 6.341}, "sites": [["Hg", "1a", 0, 0, 0], ["Zn", "1c", 0.5, 0.5, 0.5], ["Te", "2g", 0, 0.5, 0.2717]], "relaxed_in": "r²SCAN+rVV10", "starting_structure": "a calculated one from the Materials Project"}, "ground_state": {"method": "r²SCAN+rVV10", "program": "our DFT code", "energy_above_hull_meV_per_atom": 11, "magnetic_order": "none"}, "notes_on_the_results": {"notes": ["VASP then ran HSE06 on three of the defect's structures and on the perfect cell, with the atoms held. Those are the states that were stable in r²SCAN or might become so, with any other spin that lay lowest in PBEsol but that neither of the two could hold, and the hybrid hasn't tested any other charge. The valence-band top is the perfect cell's highest level, moved by r²SCAN's step from its k-point to the true top, and the gap of 1.0 eV is HSE06's by our DFT code. These values leave out spin–orbit coupling, which narrows the ground state's gap by 0.25 eV.", "As the Fermi level rises through the gap, the defect's charge goes from +1 to 0. (+1/0) is shallow: no deeper state of its electron was found, and a hydrogen-like model with a calculated band mass of 0.075 free-electron masses binds it by under 0.01 eV. No negative state was found to be stable in the gap (though the crossing (+1/−1) lies only 0.30 eV inside the conduction band).", "Counting from the valence-band top, the study from r²SCAN+rVV10's energies, in the same gap, has (+1/0) shallow, under 0.01 eV from the conduction-band bottom by a hydrogen-like model.", "At a charge of +1, it has 6 Te at 3.05 to 3.48 Å, 1 Hg at 3.30 Å and 2 Zn at 3.30 Å, where Hg had 4 Te at 2.81 Å (of which 1 Te is now 4.32 Å away), and lies 2.0 Å off the site.", "At a charge of +1 it has moved so far that it is really an interstitial beside a vacancy. Only the nearest neighbours are listed, so longer bonds may be left out.", "The remaining notes are on the crystal's structure and ground state.", "Another structure of this formula, one built by analogy in space group I-42d, lies 8 meV per atom below the crystal."], "on_the_method": {"known_error": "Twenty donors' levels were 0.13 eV from measured ones on average, but the eight deeper than 0.1 eV were 0.3 off and the worst 1.2."}}, "run_times": {"this_property": ["Our DFT code, r²SCAN single point, 2 runs (4 atoms): 7 s (72 k-points) and 8 s (294 k-points) on 4 vCPUs (AMD EPYC).", "Our DFT code, r²SCAN single point with band energies, 2 runs (4 atoms, 245 k-points): 7 s (bands at 3 k-points) and 15 s (bands at 100 k-points) on 4 vCPUs (AMD EPYC).", "Our DFT code, HSE06 single point (4 atoms, 108 k-points): 26 s on 16 vCPUs (Intel Xeon).", "Our DFT code, r²SCAN single point with band energies (4 atoms, 245 k-points, bands at 4 k-points): 8 s on 4 vCPUs (Intel Xeon).", "Our DFT code, r²SCAN DFPT Γ-point phonons, permittivity and Born charges with their ground state (4 atoms, 294 k-points, further k-points of its own for the field's response): 88 s on 16 vCPUs (Intel Xeon).", "pydefect, finite-size charge corrections, 15 runs: 3 to 5 s each on 4 vCPUs (Intel Xeon), summing to 51 s.", "Its runs, timed or not, include those on the perfect crystal, and the semilocal search for the defect's structures."]}}